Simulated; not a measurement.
{"title": "SbH* → Sb* + H*, bridging neighbouring atoms of two dimers in one row (Ge and Ge) on Ge(001)-2×1", "sort": "decomposition of an adsorbed fragment", "process": "epitaxy on Ge from the vapour, or its doping, pretreatment or contamination", "equation": "SbH* → Sb* + H*", "surface": "Ge(001)-2×1: rows of dimers, eight to a cell. It is clean but for the reacting site. The site is neighbouring atoms of two dimers in one row (Ge and Ge), which the group bridges. In the equation, * marks a group on the surface.", "series": [{"series": "decomposition of an adsorbed fragment, as the reaction changes (crystal: Ge; face: (001)-2×1; cover of the other sites: none; bridging neighbouring atoms of two dimers in one row (Ge and Ge))", "what_changes": "the reaction", "here": "SbH* → Sb* + H*"}, {"series": "decomposition of an adsorbed fragment, as the crystal changes (reaction: SbH* → Sb* + H*; face: (001)-2×1; cover of the other sites: none; site: neighbouring atoms of two dimers in one row, bridged)", "what_changes": "the crystal", "here": "Ge, bridging neighbouring atoms of two dimers in one row (Ge and Ge)"}, {"series": "decomposition of an adsorbed fragment, as the site changes (reaction: SbH* → Sb* + H*; crystal: Ge; face: (001)-2×1; cover of the other sites: none)", "what_changes": "the site", "here": "bridging neighbouring atoms of two dimers in one row (Ge and Ge)"}], "method": {"slab": "The slab has 7 atomic layers, and was built at the bulk's r²SCAN+rVV10 lattice constants. Its lowest two layers are held, as is the underside's ending of H. The top's reconstruction and cover were chosen, and weren't tested against others. For this record DFT relaxed all but the 64 held atoms of the slab's 146 (Ge₁₁₂SbH₃₃), in a periodic cell of 16.00 by 16.00 Å at 90° (2.56 nm²) that is 25 Å high.", "dft": "Plane-wave PAW DFT in our DFT code, with a cutoff of 510 eV (around which the plane waves fade out), the single k-point (0.25, 0.25), Gaussian smearing of 0.02 eV and a dipole correction. Structures were converged on r²SCAN+rVV10's own forces, to 0.03 eV/Å unless a doubt says otherwise, by our optimiser, in which a learned potential only chooses the next point. Each energy is then a single point with a search for lower electronic states, magnetic ones included. The values in HSE06-D3(BJ), rev-vdW-DF2 and RPBE are such single points on r²SCAN+rVV10's structures, and not those methods' own minima or saddles. RPBE has no dispersion term, so can put a state that dispersion binds, as it does a large adsorbed molecule, far too high.", "search": "Paths were searched with the potential PET-MAD (PET-MAD-S 1.6, learned from r²SCAN without spin), with D3(BJ) added. From 4 choices of reacting atoms it relaxed 98 poses with the bonds half made, tried to climb from 5 of them to saddles, and drove the bonds from 10 other starts, and found 4 paths, repeats included. The choices were of these sorts: the group's H moves to a surface Ge atom that is bonded to its site; the group's H moves to a surface Ge atom that is three or more bonds from its site. One of the lowest paths was then tried in DFT. Each saddle has a negative curvature in DFT, and was followed down on both sides. A lower path, or another reaction altogether, may exist.", "zero_point_terms": "They are harmonic, from the vibrations of 8 atoms at and around the reacting bonds, with all the others held. Each is for r²SCAN+rVV10's own states, and needn't suit a method whose value is between others. ", "warnings": "The optimiser's points go through the program's interface for dynamics, which can warn of a trajectory's energy whenever the search jumps to an unrelated structure. A real change of electronic state at a given structure shows against its single point, and is then listed as a doubt."}, "known_errors": ["This sort of step missed our check against measurements. Against a barrier that we estimated from the measured lifetime of SiH₃ on Si(001) and an assumed prefactor, with zero-point terms added and the lowest of our mechanisms, r²SCAN+rVV10 was 0.34 eV too low (36% of its size). On the same structures the error was 0.34 eV (37%) in HSE06-D3(BJ), 0.53 eV (56%) in rev-vdW-DF2, 0.40 eV (43%) in RPBE.", "In 94 random steps of this kind, a second search with two to four times the tries found a path more than 0.1 eV lower, or one with no barrier, in 6, where barriers averaged 1.0 eV. Six slower ones hadn't ended, and neither search can find a mechanism that wasn't among its routes.", "On our structures, mostly of non-metals, VASP's single points repeated 133 of r²SCAN+rVV10's barriers to 0.008 eV on average (1% of their mean size), and 159 reaction energies to 0.012 eV (1%). A finer k-mesh moved such values by under 0.01 eV on average (under 1%), and by 0.17 eV at most.", "Energies are electronic ones, extrapolated to no smearing, with no zero-point, thermal or entropy terms and no spin–orbit coupling. They hold for this slab and coverage, and the slab's size wasn't varied for this case."], "reacting_bonds": {"site_and_mechanism": "the group's H moves to a surface Ge atom that is three or more bonds from its site", "bonds_to_form": ["H146–Ge10"], "bonds_to_break": ["Sb145–H146"]}, "outcome": "One saddle was found on the path.", "values": [{"quantity": "barrier", "definition": "The energy of the saddle less that of the surface before the step.", "eV": {"r²SCAN+rVV10": 1.25, "HSE06-D3(BJ)": 1.36, "rev-vdW-DF2": 1.03, "RPBE": 1.16}, "agreement": "The slab's 3 methods with dispersion span 0.33 eV, or 26% of r²SCAN+rVV10's value.", "zero_point_term_to_add_eV": {"r²SCAN+rVV10": -0.1}}, {"quantity": "reverse barrier", "definition": "The energy of the saddle less that of the path's end.", "eV": {"r²SCAN+rVV10": 1.65, "HSE06-D3(BJ)": 1.7, "rev-vdW-DF2": 1.35, "RPBE": 1.38}, "agreement": "The slab's 3 methods with dispersion span 0.35 eV, or 21% of r²SCAN+rVV10's value.", "zero_point_term_to_add_eV": {"r²SCAN+rVV10": -0.13}}, {"quantity": "reaction energy", "definition": "The energy of the path's end less that of the surface before the step. It's negative where the step releases energy. The product is the minimum in which this path ends, and may not be the lowest.", "eV": {"r²SCAN+rVV10": -0.4, "HSE06-D3(BJ)": -0.34, "rev-vdW-DF2": -0.31, "RPBE": -0.22}, "agreement": "The slab's 3 methods with dispersion agree on the sign, and span 0.09 eV, or 23% of r²SCAN+rVV10's value. RPBE, without dispersion, has the same sign as r²SCAN+rVV10.", "zero_point_term_to_add_eV": {"r²SCAN+rVV10": 0.02}}], "rate_constants": {"about": "log₁₀ of rates in s⁻¹ over one saddle at one site, by harmonic transition-state theory. Each takes its method's energies, and r²SCAN+rVV10's quantum vibrations of the atoms that the zero-point terms cover, with those under 50 cm⁻¹ raised to that. The spread is that of the methods with dispersion. It isn't the whole error, since tunnelling, other paths, anharmonic motion and the other atoms' entropy are left out. None is given where a barrier is too low for the theory, or from a molecule that the method binds by under 3kT. They haven't been checked against measurements, and aren't rates of growth or etching.", "tables": [{"of": "From the surface before the step over the saddle.", "rates": [{"celsius": 300, "log10_per_second": {"r²SCAN+rVV10": 3.3, "HSE06-D3(BJ)": 2.2, "rev-vdW-DF2": 5.2, "RPBE": 4.0}, "spread_in_decades": 3.0}, {"celsius": 400, "log10_per_second": {"r²SCAN+rVV10": 4.8, "HSE06-D3(BJ)": 4.0, "rev-vdW-DF2": 6.4, "RPBE": 5.5}, "spread_in_decades": 2.4}, {"celsius": 500, "log10_per_second": {"r²SCAN+rVV10": 6.0, "HSE06-D3(BJ)": 5.2, "rev-vdW-DF2": 7.4, "RPBE": 6.5}, "spread_in_decades": 2.2}]}, {"of": "Backwards from the path's end over the saddle.", "rates": [{"celsius": 300, "log10_per_second": {"r²SCAN+rVV10": 0.3, "HSE06-D3(BJ)": -0.2, "rev-vdW-DF2": 2.9, "RPBE": 2.6}, "spread_in_decades": 3.1}, {"celsius": 400, "log10_per_second": {"r²SCAN+rVV10": 2.3, "HSE06-D3(BJ)": 1.9, "rev-vdW-DF2": 4.6, "RPBE": 4.4}, "spread_in_decades": 2.7}, {"celsius": 500, "log10_per_second": {"r²SCAN+rVV10": 3.9, "HSE06-D3(BJ)": 3.5, "rev-vdW-DF2": 5.8, "RPBE": 5.6}, "spread_in_decades": 2.3}]}]}, "notes": ["A separate search over sites and conformers found no product of this equation alone that lies more than 0.05 eV below this path's."], "states": {"about": "All of these are r²SCAN+rVV10's, unless a key names another method. An atom's number is its place in the cell, and a bonded neighbour is any atom within about 1.3 times the sum of the covalent radii, which at a saddle can be a mere contact. Energies count from the surface before the step, with any arriving gas far away. An imaginary wavenumber is from DFT's curvature along a direction that the optimiser's model gave, so its size is a lower limit. Stiff vibrations are the harmonic ones above 1300 cm⁻¹, of the atoms around the reacting bonds alone. Bader's charges are left out where their basins were doubtful, and on a slab with covalent bonds between like atoms, where their signs can mislead. Löwdin's are on another scale, and are too positive by the electrons that their orbitals miss, as their mean shows. Atoms' moments are Hirshfeld's. A slab's gap and edges are those of the whole thin slab at its k-points, surface states and underside included, so they aren't the material's own. Those points omit Γ, so they can overstate even the slab's gap, and serve only to compare states. The dipole is the whole cell's, and is positive where its positive end is on top.", "in_order": [{"state": "the surface before the step", "is": "a minimum", "energy_eV": 0.0, "lengths_Å": {"H146–Ge10": 4.25, "Sb145–H146": 1.72}, "stiff_vibrations_per_cm": [1871], "bonded_neighbours_Å": {"Ge10": "Ge22 2.44, Ge26 2.44, Ge9 2.53", "Sb145": "H146 1.72, Ge11 2.75, Ge15 2.77", "H146": "Sb145 1.72"}, "loewdin_charges_e": {"Ge10": 0.2, "Sb145": 0.24, "H146": -0.06, "mean of all atoms": 0.03}, "gap_eV": {"r²SCAN+rVV10": 0.66, "HSE06-D3(BJ)": 1.0}, "band_edges_from_the_vacuum_eV": {"r²SCAN+rVV10": {"highest_filled": -5.02, "lowest_empty": -4.36}, "HSE06-D3(BJ)": {"highest_filled": -5.12, "lowest_empty": -4.12}}, "dipole_e_Å": -0.05}, {"state": "the path's start", "is": "a minimum", "energy_eV": 0.0, "lengths_Å": {"H146–Ge10": 4.24, "Sb145–H146": 1.72}}, {"state": "the saddle", "is": "a saddle", "energy_eV": 1.25, "lengths_Å": {"H146–Ge10": 2.02, "Sb145–H146": 2.11}, "angles_deg": {"Sb145–H146–Ge10": 175}, "imaginary_wavenumber_per_cm": 851, "bonded_neighbours_Å": {"Ge10": "Ge26 2.43, Ge22 2.46, Ge9 2.77", "Sb145": "H146 2.11, Ge11 2.69, Ge15 2.91, Ge27 3.23", "H146": "Sb145 2.11"}, "loewdin_charges_e": {"Ge10": 0.08, "Sb145": 0.3, "H146": -0.07, "mean of all atoms": 0.03}, "moments_muB": {"cell": 0.0, "Sb145": -0.23, "Ge10": 0.15}, "gap_eV": {"r²SCAN+rVV10": 0.26, "HSE06-D3(BJ)": 0.45}, "dipole_e_Å": -0.02}, {"state": "the path's end", "is": "a minimum", "energy_eV": -0.4, "lengths_Å": {"H146–Ge10": 1.55, "Sb145–H146": 4.14}, "stiff_vibrations_per_cm": [2012], "bonded_neighbours_Å": {"Ge10": "H146 1.55, Ge22 2.46, Ge26 2.46, Ge9 2.59", "Sb145": "Ge11 2.65, Ge15 2.67, Ge27 2.72", "H146": "Ge10 1.55"}, "loewdin_charges_e": {"Ge10": 0.06, "Sb145": 0.24, "H146": -0.03, "mean of all atoms": 0.03}, "gap_eV": {"r²SCAN+rVV10": 0.49, "HSE06-D3(BJ)": 0.79}, "dipole_e_Å": -0.1, "other_bonds_since_the_reactants": "Ge27–Sb145 formed"}]}, "structures": {"about": "Positions in Å of the reacting groups and the atoms that hold them, with the vacuum along +z. The slab is periodic in its plane, so two bonded atoms may be printed a cell apart. The minima and saddles are r²SCAN+rVV10's.", "the path's start": "Ge9 0.63 8.01 15.73; Ge10 3.02 8.01 14.91; Ge11 8.69 8.21 15.30; Ge15 8.83 11.79 15.34; Ge22 3.89 5.87 14.13; Ge26 3.94 10.14 14.14; Ge27 8.16 10.05 13.76; Sb145 7.97 10.00 17.27; H146 6.39 9.96 16.58", "the saddle": "Ge9 0.89 8.07 15.87; Ge10 3.57 8.16 15.20; Ge11 8.60 8.07 15.20; Ge15 8.57 11.73 15.37; Ge22 3.97 5.98 14.14; Ge26 3.92 10.22 13.96; Ge27 8.11 9.99 13.72; Sb145 7.09 9.65 16.77; H146 5.31 8.81 16.01", "the path's end": "Ge9 0.67 8.01 15.81; Ge10 3.22 8.00 15.36; Ge11 8.83 8.06 15.24; Ge15 8.99 11.89 15.21; Ge22 3.85 5.95 14.17; Ge26 3.88 10.04 14.16; Ge27 8.01 9.98 13.78; Sb145 7.53 10.04 16.45; H146 3.93 8.01 16.74"}, "run_times": ["relaxations with the learned potential PET-MAD and D3(BJ) (146 atoms): 74 s on 8 vCPUs (AMD EPYC).", "r²SCAN+rVV10 relaxation in our DFT code, with the learned potential PET-MAD choosing the steps, 4 runs (146 atoms): 81 to 821 s each on 16 vCPUs (AMD EPYC, Intel Xeon).", "r²SCAN+rVV10 single point in our DFT code, with a search for lower electronic states, 10 runs (146 atoms): 253 to 1,615 s each on 16 vCPUs (AMD EPYC, AMD EPYC 9755, Intel Xeon).", "search for the step's paths with the learned potential PET-MAD and D3(BJ) (146 atoms): 1,180 s on 16 vCPUs (AMD EPYC).", "r²SCAN+rVV10 search for saddles and their ends in our DFT code, with the learned potential PET-MAD choosing the steps, 2 runs (146 atoms): 1,486 to 3,828 s each on 16 vCPUs (AMD EPYC, Intel Xeon).", "rev-vdW-DF2 single point in our DFT code, with a search for lower electronic states (146 atoms): 280 s on 16 vCPUs (Intel Xeon 6975P-C).", "RPBE single point in our DFT code, with a search for lower electronic states (146 atoms): 233 s on 16 vCPUs (Intel Xeon).", "HSE06-D3(BJ) single point in our DFT code, with a search for lower electronic states (146 atoms): 38 s on one H100.", "rev-vdW-DF2 single points on 2 structures in our DFT code, with a search for lower electronic states (146 atoms): 1,036 s on 16 vCPUs (Intel Xeon).", "RPBE single points on 2 structures in our DFT code, with a search for lower electronic states (146 atoms): 3,331 s on 16 vCPUs (Intel Xeon).", "HSE06-D3(BJ) single points on 2 structures in our DFT code, with a search for lower electronic states (146 atoms): 93 s on one H100.", "r²SCAN+rVV10 force constants by finite differences in our DFT code, 3 runs (146 atoms): 1,423 to 6,546 s each on 16 vCPUs (AMD EPYC, Intel Xeon Platinum 8488C).", "search for the lowest product with the learned potential PET-MAD and D3(BJ) (146 atoms): 500 s on 16 vCPUs (AMD EPYC)."]}